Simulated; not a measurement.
{"formula": "SrCaCuSi3", "space_group": "Fmmm", "property": "optical response and colour of a metal", "method": {"name": "r²SCAN", "program": "dft", "known_error": "In our tests on 21 metals, its reflectance near 633 nm missed the measured one by 4 percentage points in the median, but by 19 to 28 in copper, TiN and AuAl₂, and in an earlier test by 38 in VN."}, "notes": ["The spectrum is that of independent particles, without local fields or spin–orbit coupling. The free electrons' damping isn't calculated, but taken as 0.1 eV. The transitions between bands are smeared by 0.1 eV, and their lifetimes, which would smooth peaks and dips, are left out.", "A reflectance is a flat surface's at normal incidence, and the colour is that of its mirror reflection in daylight. They and ε are means over polarisations. The film is free-standing and has that mean ε, and the sunlight is AM1.5G. The sphere is far smaller than the wavelength, and a value for a range is a mean over photon energy.", "The lowest plasmon is taken as the first energy at which ε₁ rises through zero with an ε₂ under 2, or under 5 if that zero is sharp. The strongest peak of energy loss can lie far higher. Over 8 eV ε₁ often grazes zero, so the plasmon can be many eV wide, and another zero could have counted. Its energy hasn't been tested against measurement."], "values": {"unscreened_plasma_energy_of_free_electrons_eV": 1.99, "least_unscreened_plasma_energy_over_polarisations_eV": 1.48, "polarisation_of_plasmon_and_onset": "along c", "lowest_plasmon_eV": 13.61, "interband_onset_eV": null, "reflectance_percent": {"450 nm": 44, "550 nm": 39, "633 nm": 38, "650 nm": 38}, "permittivity_at_633_nm": {"ε1": 10, "ε2": 13}, "interband_ε2": {"0.5 eV": 15, "0.75 eV": 20, "1 eV": 13, "1.25 eV": 8.9, "1.5 eV": 9.1, "2 eV": 12, "3 eV": 13, "5 eV": 7.2}, "colour_CIELAB": {"L*": 69, "a*": -1, "b*": -5, "C*": 5}, "sunlight_absorbed_by_an_opaque_piece_percent": 60, "daylight_through_a_10_nm_film_percent": 31, "width_of_hyperbolic_range_eV": 0.0, "absorption_of_a_small_sphere_in_water_um2_per_um3": {"400 to 700 nm": 10, "700 to 1350 nm": 6.2}, "mean_interband_ε2_from_800_to_2500_nm": 13}, "structure": {"cell": {"a": 8.13, "b": 9.037, "c": 14.002}, "sites": [["Sr", "8h", 0, 0.2467, 0], ["Ca", "8f", 0.25, 0.25, 0.25], ["Cu", "8i", 0, 0, 0.3329], ["Si", "8i", 0, 0, 0.17], ["Si", "16n", 0.2474, 0, 0.4147]], "relaxed_in": "r²SCAN", "starting_structure": "a calculated one from the Open Quantum Materials Database"}, "ground_state": {"method": "r²SCAN", "program": "dft", "energy_above_hull_meV_per_atom": 4, "magnetic_order": "none"}, "notes_on_the_results": {"notes": ["The free electrons' plasma energy is 1.99 eV (2.1 along a, 1.5 along b and 2.3 along c). The plasmon is given for light polarised along c, where the crystal conducts best. That polarisation's ε₁ first rises through zero at 0.45 eV, but with an ε₂ of 23 that is too damped to count as a plasmon. The lowest zero that is sharp, or has little loss, is the plasmon at 13.61 eV.", "Up to 8 eV, the mean ε₂ of the transitions between bands has local peaks of 21 at 0.8 eV, 15 at 2.6 eV and 15 at 3.4 eV. For light polarised along c, the ε₂ of the transitions between bands is already over 1 at 0.3 eV, the lowest energy that is looked at, so no onset is given. A clear window, in which it stays under 1 just above the plasmon, is looked for only where the plasmon lies under 5 eV.", "At 633 nm, by axis, ε is 12 + 15i along a, 6.1 + 4.3i along b and 13 + 18i along c. Depending on the polarisation, it reflects 44% along a, 24% along b and 47% along c, a contrast of 23 points.", "Between 0.5 and 5 eV, a small sphere of it in water absorbs with its most prominent peak at 1.12 eV, where its cross-section for each volume is 7.1 μm² per μm³ and ε is 0.00 + 9.6i for the polarisation that absorbs most. By 5 eV that cross-section has risen further, to 65. The sphere's plasmon needs ε₁ near −3.5 and a small ε₂.", "From 3.43 eV to 5.97 eV, ε₁ is negative for one polarisation and positive for another, and that is the widest of several such stretches. But to count as hyperbolic it has to be larger in size than ε₂ in both, and no such range is 0.05 eV wide. Within that stretch it comes nearest at 4.44 eV, where ε is −3.9 + 9.7i along a, 3.6 + 8.5i along b and −4.6 + 11i along c."]}, "run_times": {"this_property": ["r²SCAN single point with independent-particle optics (12 atoms, 243 k-points, 93 empty bands, k·p interpolation between the k-points): 26 min on 4 vCPUs (AMD EPYC)."]}}